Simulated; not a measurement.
{"formula": "Fe14GaAl", "space_group": "Cmmm", "property": "orbital make-up of the electronic states", "method": {"name": "r²SCAN, with Löwdin's projections of the states", "program": "our DFT code", "known_error": "In our tests on 61 crystals, our DFT code and VASP agreed within 0.05 eV on a centre and 1 point on a share nine times in ten, but another choice of orbitals often changes a share by 10 to 60% of itself, and typically moves a centre by 0.1 eV, or by 0.3 for an early metal's d and 0.7 for a metal's p."}, "notes": ["Our DFT code projects the states on free atoms' orbitals, made orthogonal by Löwdin's method, and our own script averages over energy, so counts and shares are approximate.", "A shell's centre is the mean energy of the middle 80% of its filled states, over all its element's atoms, and its marks are the means around their 10% and 90% points. Its count includes its share of the bonds, so a formally empty shell has one too.", "Energies are from the Fermi level, and states are counted down to −12 eV, or −17 for Ga 4s, Ga 4p and Al 3p. A shell may have gaps between its marks, so its centre is a mean and needn't be a level. Weight in a distant band can pull a mark far out, and the centre too.", "Densities of states are of both spins, and are converged to about 5%, except beside narrow peaks and in dips. Those at the Fermi level are averaged over about 0.1 eV, so beside a steep edge they take in its tail.", "The rest of the states lies in shells that aren't named, such as most elements' outer s, or in no orbital, as between the atoms. Most metals' empty p shells aren't projected on, so their neighbours' counts and shares take in part of that weight.", "The remaining notes are on the crystal's structure and ground state.", "r²SCAN puts the magnetic metals Cr, Fe and Co too low in energy beside many of their compounds, so one that has been made can seem unstable, most of all where that element is among its competing phases.", "r²SCAN can give a metal moments that are too large, or that the real one lacks, and can choose the wrong order."], "values": {"filled_shells": {"Fe 3d": {"electrons_per_atom": 6.8, "centre_eV": -2.43, "lower_mark_eV": -4.5, "upper_mark_eV": -0.8}, "Ga 4s": {"electrons_per_atom": 1.2, "centre_eV": -7.7, "lower_mark_eV": -9.8, "upper_mark_eV": -3.0}, "Ga 4p": {"electrons_per_atom": 2.8, "centre_eV": -4.01, "lower_mark_eV": -7.1, "upper_mark_eV": -1.1}, "Al 3p": {"electrons_per_atom": 2.7, "centre_eV": -3.89, "lower_mark_eV": -7.3, "upper_mark_eV": -1.1}}, "states_at_the_fermi_level_per_eV_per_atom": 0.54, "mean_states_per_eV_per_atom_in_ranges_from_the_fermi_level": {"−1.5 to 0 eV": 1.22, "−0.3 to 0 eV": 0.66, "0 to 0.3 eV": 0.55, "0 to 1.5 eV": 0.51}, "shares_at_the_fermi_level_percent": {"Fe 3d": 82, "Ga 4p": 3, "Al 3p": 2, "the rest": 12}, "states_at_the_fermi_level_per_eV_per_atom_of_its_element": {"Fe 3d": 0.51, "Ga 4s": 0.041, "Ga 4p": 0.24, "Al 3p": 0.21}}, "structure": {"cell": {"a": 5.925, "b": 8.041, "c": 8.019}, "sites": [["Fe", "2a", 0, 0, 0], ["Fe", "2b", 0.5, 0, 0], ["Fe", "4e", 0.25, 0.25, 0], ["Fe", "4f", 0.25, 0.25, 0.5], ["Fe", "8n", 0, 0.2482, 0.2544], ["Fe", "8o", 0.251, 0, 0.244], ["Ga", "2c", 0.5, 0, 0.5], ["Al", "2d", 0, 0, 0.5]], "relaxed_in": "r²SCAN", "starting_structure": "a calculated one from the Alexandria database"}, "ground_state": {"method": "r²SCAN", "program": "our DFT code", "energy_above_hull_meV_per_atom": 23, "magnetic_order": "ferromagnetic"}, "notes_on_the_results": {"notes": ["Within 1.5 eV of the Fermi level the density of states, per eV and atom and averaged over about 0.1 eV, is highest (1.75) at −1.40 eV. Within 1.5 eV of the Fermi level it is lowest (0.40) at +1.25 eV."]}, "run_times": {"this_property": ["Our DFT code, r²SCAN single point with density of states (16 atoms, 320 k-points, 1,568-point k-mesh for the density of states, spin-polarised): 1.7 min on 16 vCPUs (AMD EPYC)."]}}